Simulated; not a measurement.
{"formula": "MnSb2O6Te", "space_group": "C2/c", "property": "effective masses", "method": {"name": "r²SCAN+U without spin–orbit coupling or phonons, as the bare bands' conductivity masses, averaged over each edge's carriers at 300 K", "program": "The DFT code and BoltzTraP2 26.3.1"}, "notes": ["A carrier's mass is the harmonic mean over directions.", "The distance to the next band is the least at one k-point, among the states within 0.1 eV of the edge.", "Spin–orbit coupling on its heavy atoms can change the masses markedly.", "The moments are held in their order, which a real crystal may have lost at 300 K. Another order, even of nearly the same energy, can halve or double a heavy mass.", "Values are capped at 50 mₑ. A heavier mass is only rough, and the interpolation's noise can make it far too light.", "These masses can depend strongly on the U, and with the same U two codes differed by a quarter in one of our tests. Real carriers in such a crystal may hop as small polarons, which are left out.", "The remaining notes are on the crystal's structure and ground state.", "In our tests on oxides, the gap in r²SCAN with a U missed measured ones by 0.5 eV on average, and was about as often too wide as too narrow.", "r²SCAN+U can choose the wrong magnetic order, or give one to a crystal that really has none."], "caution": "Some of these results are doubtful; see the notes after them.", "structure": {"cell": {"a": 9.243, "b": 5.922, "c": 11.147, "beta": 101.34}, "sites": [["Mn", "4c", 0.25, 0.25, 0], ["Sb", "8f", 0.12, 0.2226, 0.5814], ["O", "8f", 0.0576, 0.1506, 0.0741], ["O", "8f", 0.1555, 0.0098, 0.8052], ["O", "8f", 0.1937, 0.4263, 0.4448], ["Te", "4e", 0, 0.1949, 0.25]], "relaxed_in": "r²SCAN+U (U = 1.7 eV on Mn)", "starting_structure": "a calculated one from the Open Quantum Materials Database"}, "values": {"electron_mass_mₑ": 0.84, "electron_masses_by_direction_mₑ": {"along b": 0.5, "at 2° from a": 0.68, "at 2° from the normal to the ab plane": 8.4}, "electron_density_of_states_mass_mₑ": 1.8, "effective_density_of_conduction_states_at_300_K_per_cm3": 6.2e+19, "distance_to_the_next_conduction_band_of_its_spin_eV": 0.0, "hole_mass_mₑ": 16, "hole_masses_by_direction_mₑ": {"along b": 6.3, "at 12° from c": "over 50", "at 12° from the normal to the bc plane": "over 50"}, "hole_density_of_states_mass_mₑ": 15, "effective_density_of_valence_states_at_300_K_per_cm3": 1.5e+21, "distance_to_the_next_valence_band_of_its_spin_eV": 0.0}, "ground_state": {"method": "r²SCAN+U", "program": "dft", "energy_above_hull_meV_per_atom": 194, "magnetic_order": "antiferromagnetic"}, "notes_on_the_results": {"notes": ["Two bands of one spin meet at the conduction bottom.", "Holes: 6.35 mₑ along b, 53 at 12° from c and 99 at 12° from the normal to the bc plane, with a harmonic mean of 16.1. Their density-of-states mass, with all bands and valleys, is 15.3 mₑ. Two bands of one spin meet at the edge.", "The magnetic cell is twice as large as the crystal's primitive cell. That folds the bands, so the next band can be the same one, brought from another wavevector.", "The remaining notes are on the crystal's structure and ground state.", "The crystal's relaxation moved far from the starting structure."], "on_the_method": {"known_error": "We have no test on magnets or on bands as narrow as its holes', whose masses depend strongly on the functional and the U, and whose real carriers often hop as small polarons."}}, "run_times": {"this_property": ["r²SCAN+U single point with band energies, 6 runs (40 atoms, 72 k-points, spin-polarised): from 44 s (bands at 1 k-point) to 4.6 min (bands at 320 k-points) on 16 vCPUs (AMD EPYC), summing to 15 min.", "BoltzTraP2, band interpolation and Boltzmann transport (40 atoms, 10 bands, 411 irreducible k-points): 4 s on 4 vCPUs (AMD EPYC).", "Together these used 3.9 vCPU-hours."]}}